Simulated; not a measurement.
{"formula": "YPd3O6", "space_group": "Cmmm", "property": "a calculation that gave no result", "of": {"calculation": "magnetocrystalline anisotropy", "settings": {"functional": "r2SCAN", "self-consistent": false}}, "method": {"name": "magnetocrystalline anisotropy, for the crystal as relaxed in r²SCAN", "program": "dft"}, "notes": ["The remaining notes are on the crystal's structure and ground state.", "Without a U, r²SCAN can turn an insulating oxide or halide with moments into a metal.", "r²SCAN can give a metal moments that are too large, or that the real one lacks, and can choose the wrong order."], "structure": {"cell": {"a": 7.048, "b": 10.047, "c": 3.395}, "sites": [["Y", "2a", 0, 0, 0], ["Pd", "2b", 0.5, 0, 0], ["Pd", "4f", 0.25, 0.25, 0.5], ["O", "4j", 0, 0.1537, 0.5], ["O", "8p", 0.2092, 0.3702, 0]], "relaxed_in": "r²SCAN", "starting_structure": "a calculated one from the Alexandria database"}, "ground_state": {"method": "r²SCAN", "program": "dft", "energy_above_hull_meV_per_atom": 42, "magnetic_order": "antiferromagnetic"}, "notes_on_the_results": {"notes": ["The anisotropy is not settled, since the spins' response to spin–orbit coupling could not be solved."]}, "run_times": {"this_calculation": ["r²SCAN single point with force-theorem magnetic anisotropy, stopped by an error (20 atoms, 162 k-points, spin-polarised): 74 s on 16 vCPUs (AMD EPYC)."]}}